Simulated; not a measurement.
{"formula": "FeRh6Pt", "space_group": "P-6m2", "property": "relaxed structure and formation energy", "method": {"name": "r²SCAN", "program": "dft", "known_error": "On magnetic metals in our tests, it missed measured formation enthalpies by 0.08 eV per atom and volumes by 2% on average. Its competing phases and elements may have used any of our builds. Put on one zero, their energies agreed within 0.13 meV per atom in nine of ten, but about one magnetic run in fifty ended in another state."}, "notes": ["A learned potential took the relaxation's first steps, and DFT finished it. No distortion of lower symmetry was looked for, except any that an order of spins or orbitals brings, so the crystal may be unstable against one.", "The values with spin–orbit coupling rest on a further run, with no atom moved and the spins started along c. All the others leave it out.", "The hull is built from a list of measured and predicted phases of these elements, in the same method. Most of those were relaxed by a learned potential and then loosely by DFT, which in a few left the potential's cell as it was.", "In our tests the cohesive energies of 22 transition metals missed by 0.4 eV per atom on average, and a compound carries its elements' errors in proportion.", "The states at the Fermi level are averaged over about 0.1 eV.", "A label such as Rh1 counts that element's sites, in the structure's order.", "The formation energy is relative to ferromagnetic bcc Fe, fcc Rh and fcc Pt.", "Our list of phases has no other structure of this formula, so none was compared.", "r²SCAN puts the magnetic metals Cr, Fe and Co too low in energy beside many of their compounds, so one that has been made can seem unstable, most of all where that element is among its competing phases. In our tests, the formation energies of CoSb, Co₂P, Zr₂Co, HfCo₂, FeGe, FeSi and Cr₃Si lay about 0.1 to 0.2 eV per atom above measured ones, but those of Pt's alloys with Cr or Fe (CrPt₃, FePt, FePt₃ and Fe₃Pt) lay about as far below.", "r²SCAN can give a metal moments that are too large, or that the real one lacks, and can choose the wrong order."], "caution": "Some of these results are doubtful; see the notes after them.", "values": {"formation_energy_eV_per_atom": -0.044, "energy_above_hull_meV_per_atom": 61, "cohesive_energy_eV_per_atom": 5.42, "band_gap_eV": 0.0, "states_at_fermi_level_per_eV_per_atom": 1.09, "unenhanced_sommerfeld_coefficient_mJ_per_K2_per_mol_of_atoms": 2.56, "density_g_per_cm3": 13.01, "volume_Å3_per_atom": 13.85, "magnetic_order": "antiferromagnetic", "kind_of_order_is_decided_in_this_method": false, "net_moment_μB_per_formula_unit": 0.0, "formation_energy_with_spin_orbit_eV_per_atom": -0.047, "band_gap_with_spin_orbit_eV": 0.0, "states_at_fermi_level_with_spin_orbit_per_eV_per_atom": 1.07, "dimensions_of_bonding": 3, "is_polar": false, "nearest_neighbours_Å": {"Rh–Pt": 2.69, "Rh–Rh": 2.69, "Fe–Rh": 2.7}, "neighbours": {"Fe": "12 Rh at 2.70 Å [anticuboctahedron]", "Rh1": "8 Rh (4 at 2.69 and 4 at 2.70 Å), 2 Pt at 2.69 Å and 2 Fe at 2.70 Å [anticuboctahedron]", "Rh2": "8 Rh (6 at 2.69 and 2 at 2.71 Å), 2 Fe at 2.70 Å and 2 Pt at 2.70 Å [anticuboctahedron]", "Pt": "12 Rh (6 at 2.69 and 6 at 2.70 Å) [anticuboctahedron]"}, "shortest_distances_of_other_pairs_Å": {"Fe–Pt": 3.81}, "lowest_mixture_of_other_formulas": [{"formula": "FeRh2Pt", "space_group": "P4/mmm", "share_of_atoms": 0.5, "formation_energy_eV_per_atom": -0.21, "structure_is_from": "OQMD"}, {"formula": "Rh", "share_of_atoms": 0.5}], "energy_above_that_mixture_meV_per_atom": 61}, "structure": {"cell": {"a": 5.401, "c": 4.387}, "sites": [["Fe", "1a", 0, 0, 0], ["Rh", "3j", 0.4999, 0.5001, 0], ["Rh", "3k", 0.8325, 0.1675, 0.5], ["Pt", "1d", "1/3", "2/3", 0.5]], "relaxed_in": "r²SCAN", "before_relaxation": {"source": "a calculated one from the Alexandria database", "space_group": "P-6m2", "cell": {"a": 5.455, "c": 4.429}, "sites": [["Fe", "1a", 0, 0, 0], ["Rh", "3j", 0.4999, 0.5001, 0], ["Rh", "3k", 0.8331, 0.1669, 0.5], ["Pt", "1d", "1/3", "2/3", 0.5]]}}, "notes_on_the_results": {"notes": ["The magnetic order is undecided, since the lowest states are too close to rank with confidence."]}, "run_times": {"relaxation_and_ground_state": ["The learned potential PET-OMat, first guess at the structure, which DFT may not use (8 atoms): 6 s on 4 vCPUs (AMD EPYC).", "r²SCAN single point, 9 runs (8 atoms): from 11 s (576 k-points, light settings) to 65 s (1,200 k-points, spin-polarised) on 4 vCPUs (Intel Xeon), summing to 4.6 min.", "r²SCAN single point, 7 runs (spin-polarised): from 21 s (16 atoms, 320 k-points, light settings) to 2.6 min (32 atoms, 256 k-points, light settings) on 16 vCPUs (Intel Xeon), summing to 7.9 min.", "r²SCAN relaxation, 7 runs (spin-polarised): from 20 s (8 atoms, 441 k-points, 6 steps) to 5.9 min (32 atoms, 96 k-points, 4 steps) on 16 vCPUs (Intel Xeon), summing to 13 min.", "r²SCAN single point with band energies (16 atoms, 600 k-points, bands at 195 k-points, spin-polarised): 2.1 min on 16 vCPUs (Intel Xeon).", "r²SCAN single point with density of states (16 atoms, 108 k-points, 864-point k-mesh for the density of states, spin-polarised): 55 s on 16 vCPUs (Intel Xeon).", "r²SCAN+SOC single point with density of states (16 atoms, 108 k-points, 864-point k-mesh for the density of states): 3.5 min on 16 vCPUs (Intel Xeon).", "Together these used 7.5 vCPU-hours."]}}